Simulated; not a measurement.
{"formula": "ScPd7Sb2", "space_group": "I4/mmm", "property": "Mössbauer parameters", "of": {"nucleus": "121Sb"}, "method": {"name": "r²SCAN", "program": "dft", "known_error": "In our tests its isomer shifts missed 16 measured ones by 0.5 mm/s on average, and its quadrupole couplings missed 83 measured ones of various elements, three of them Sb's, by 10% in the median."}, "notes": ["The parameters are for atoms at rest. Velocities are for the γ ray of 37.13 keV. The coupling is eQVzz, for the ground level's tabulated quadrupole moment Q of −543 mb (Stone, IAEA, INDC(NDS)-0833, 2021).", "The isomer shift is against InSb, from the density at the nucleus by a straight line that is fitted to the measured shifts of 16 sites. In our tests that line put InSb itself at +0.47 mm/s, and not at zero. How well it ranks similar crystals hasn't been tested.", "Spin–orbit coupling is left out, which can move the gradients at and beside Sb. In our tests it moved some heavy elements' by next to nothing, and Bi's in Bi₂Se₃ by over half."], "structure": {"cell": {"a": 4.007, "c": 22.174}, "sites": [["Sc", "2a", 0, 0, 0], ["Pd", "2b", 0, 0, 0.5], ["Pd", "4d", 0, 0.5, 0.25], ["Pd", "8g", 0, 0.5, 0.0891], ["Sb", "4e", 0, 0, 0.3319]], "relaxed_in": "r²SCAN", "starting_structure": "a calculated one from the Alexandria database"}, "values": {"sites": {"Sb": {"isomer_shift_mm_per_s": 1.28, "quadrupole_coupling_mm_per_s": 3.25, "Vzz_1e21_V_per_m2": -7.41, "asymmetry": 0, "Vzz_axis": "along c"}}}, "ground_state": {"method": "r²SCAN", "program": "dft", "energy_above_hull_meV_per_atom": 33, "magnetic_order": "none"}, "notes_on_the_results": {"notes": ["By Löwdin's projections, Sb's valence shell holds 1.58 s and 3.35 p electrons, of which the p orbital along the axis of Vzz holds 1.17 electrons, and the two across it 1.09 each on average. These counts move charge from anions to cations, so they compare only between sites with like neighbours, and to about 0.03 electron. In our tests an imbalance of under 0.2 electron followed the gradient poorly. In a few test crystals an s electron was worth about −19 mm/s of shift, and a p electron +1."]}, "run_times": {"this_property": ["r²SCAN single point with electric field gradients (10 atoms, 2,304 k-points): 20 s on 16 vCPUs (AMD EPYC).", "r²SCAN single point with electric field gradients (10 atoms, 1,024 k-points): 33 s on 4 vCPUs (Intel Xeon).", "r²SCAN single point (10 atoms, 576 k-points): 31 s on 4 vCPUs (Intel Xeon).", "Together these used 9.6 vCPU-minutes."]}}